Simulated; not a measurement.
{"formula": "Rb6PuO6", "space_group": "R-3", "property": "relaxed structure and formation energy", "method": {"name": "r²SCAN+U (U = 1 eV on Pu)", "program": "dft", "known_error": "On 18 oxides and halides of Np and Pu in our tests, each left out of the fit of its elements' energies, it missed measured formation enthalpies by 0.04 eV per atom on average, but, partly against estimated enthalpies, it put some halides 0.05 to 0.27 too low."}, "notes": ["A learned potential took the relaxation's first steps, and DFT finished it. No distortion of lower symmetry was looked for, except any that an order of spins or orbitals brings, so the crystal may be unstable against one.", "The values with spin–orbit coupling rest on a further run, with no atom moved and the spins started along c. All the others leave it out.", "The hull is built from a list of measured and predicted phases of these elements, in the same method. Most of those were relaxed by a learned potential and then loosely by DFT, which in a few left the potential's cell as it was.", "The energies of the metals with a U, and of O₂, F₂ and Cl₂, each have a shift that is fitted to measured formation enthalpies.", "The density takes Pu's mass number as 244.", "The formation energy is relative to bcc Rb, Pu's fitted energy and O₂'s fitted energy.", "Our list of phases has no other structure of this formula, so none was compared.", "The moments on plutonium are the spins alone, without the orbital moment, which opposes the spin and is usually as large or larger. The real moments on plutonium, and their order, may be quite different, or they may vanish.", "Plutonium has no stable isotope, so this crystal is radioactive.", "The formation energy isn't corrected for spin–orbit coupling.", "In our tests on NpO₂ and PuO₂, the gap in r²SCAN+U was 0.9 to 1.4 eV too narrow (against the measured gaps in McCleskey et al., J. Appl. Phys. 113, 013515, 2013).", "r²SCAN+U can choose the wrong magnetic order, or give one to a crystal that really has none."], "caution": "Some of these results are doubtful; see the notes after them.", "structure": {"cell": {"a": 10.458, "c": 8.868}, "sites": [["Rb", "18f", 0.0474, 0.255, 0.6665], ["Pu", "3a", 0, 0, 0], ["O", "18f", 0.0341, 0.1781, 0.1382]], "relaxed_in": "r²SCAN+U (U = 1 eV on Pu)", "before_relaxation": {"source": "a guess, made by putting other elements into another crystal's structure, and relaxing or resizing it with learned potentials", "space_group": "R-3", "cell": {"a": 10.263, "c": 9.233}, "sites": [["Rb", "18f", 0.0466, 0.2489, 0.6704], ["Pu", "3a", 0, 0, 0], ["O", "18f", 0.0351, 0.18, 0.1305]]}}, "values": {"formation_energy_eV_per_atom": -1.918, "energy_above_hull_meV_per_atom": 0, "band_gap_eV": 1.37, "gap_is_direct": false, "least_direct_gap_eV": 1.43, "density_g_per_cm3": 5.06, "volume_Å3_per_atom": 21.54, "magnetic_order": "ferromagnetic", "kind_of_order_is_decided_in_this_method": false, "net_moment_μB_per_formula_unit": 2.0, "band_gap_with_spin_orbit_eV": 1.8, "dimensions_of_bonding": 3, "is_polar": false, "nearest_neighbours_Å": {"Pu–O": 2.11, "Rb–O": 2.73}, "neighbours": {"Rb": "5 O (4 at 2.73 to 2.82 and 1 at 3.24 Å)", "Pu": "6 O at 2.11 Å [PuO₆ octahedron]", "O": "1 Pu at 2.11 Å and 5 Rb (4 at 2.73 to 2.82 and 1 at 3.24 Å)"}, "shortest_distances_of_other_pairs_Å": {"Rb–Rb": 3.56, "Rb–Pu": 3.82}, "lowest_mixture_of_other_formulas": [{"formula": "Rb5PuO6", "space_group": "C2/m", "share_of_atoms": 0.462, "formation_energy_eV_per_atom": -2.041, "structure_is_from": "Alexandria"}, {"formula": "Rb3PuO4", "space_group": "P2/c", "share_of_atoms": 0.308, "formation_energy_eV_per_atom": -2.279, "structure_is_from": "Alexandria"}, {"formula": "Rb2O", "space_group": "Fm-3m", "share_of_atoms": 0.231, "formation_energy_eV_per_atom": -1.109, "structure_is_from": "the Materials Project"}], "energy_above_that_mixture_meV_per_atom": -19}, "notes_on_the_results": {"notes": ["The lowest orders that were compared lie within 1 meV per magnetic atom of each other, so in this method the crystal would order only below about 10 K, if at all, unless other pairs of spins couple more strongly.", "The relaxed crystal is itself among the listed phases, one built by analogy with a form of Li₆UO₆.", "The magnetic order is undecided, since the lowest states are too close to rank with confidence.", "Occupations of the f shells' natural orbitals, out of 1 for each spin, with U = 1 eV on Pu: Pu, majority 0.99 × 2, 0.48 × 2, 0.33, 0.20 × 2 and minority 0.25, 0.24 × 2, 0.14 × 2, 0.09, 0.00. These 5f orbitals are found without spin–orbit coupling, which would mix them, so the real states are combinations of them.", "The electrons with a U may settle in several states, and this is the lowest that a search found in this cell.", "The band gap is indirect, from the zone-boundary point k = (0, 1, 0.5) to a point near k = (0.31, 0.08, 0.15). Both edges of the gap belong to the majority spin. The least direct gap within one spin lies at a point near k = (0.33, 0.17, 0.21). Here k is in the reciprocal axes of the conventional cell.", "In a run with spin–orbit coupling, the spin density nearly cancels within each atom and over the cell, but it doesn't vanish. The magnetic orders were compared without the coupling, which can change which is lowest.", "A run with spin–orbit coupling can settle in several states, so it was started both afresh and from the saved density of a run without the coupling. A further start, from very small moments on Pu, ended 19 meV per Pu atom below the lower of those, which had a gap of 1.12 eV. So that further start gives the values with the coupling. In the state that is given, Pu's spin density nearly cancels within the atom, so its moment may exist only without the coupling. These starts can't rule out a still lower state. Each run that read the density was on the DFT code, and its time includes a repeat of the run that saved it."]}, "run_times": {"relaxation_and_ground_state": ["The learned potential PET-OMat, first guess at the structure, which DFT may not use (13 atoms): 9 s on 4 vCPUs (AMD EPYC).", "r²SCAN+U single point, 7 runs (13 atoms): from 10 s (54 k-points, light settings) to 36 s (3×3×3 k-mesh, spin-polarised, light settings) on 4 vCPUs (Intel Xeon), summing to 3.4 min.", "r²SCAN+U single point, 7 runs (spin-polarised): from 15 s (26 atoms, 3×3×3 k-mesh, light settings) to 2.0 min (26 atoms, 80 k-points) on 16 vCPUs (Intel Xeon), summing to 4.8 min.", "r²SCAN+U search for the lowest filling of the orbitals, 2 runs (13 atoms, 3×3×3 k-mesh, spin-polarised, light settings): 36 s to 2.0 min each on 4 vCPUs (Intel Xeon).", "r²SCAN+U relaxation (13 atoms, 54 k-points, spin-polarised, 7 steps): 55 s on 16 vCPUs (Intel Xeon).", "r²SCAN+U single point with band energies, 3 runs (13 atoms, 160 k-points, spin-polarised): from 22 s (bands at 15 k-points) to 37 s (bands at 47 k-points) on 16 vCPUs (Intel Xeon), summing to 89 s.", "r²SCAN+U single point with band energies (13 atoms, 3×3×3 k-mesh, bands at 16 k-points, spin-polarised): 23 s on 4 vCPUs (Intel Xeon).", "r²SCAN+U+SOC single point with band energies, 2 runs (13 atoms, 3×3×3 k-mesh): 45 s (bands at 16 k-points) and 6.0 min (with a search for the band edges over many further k-points) on 16 vCPUs (Intel Xeon).", "r²SCAN+U+SOC single point with band energies, 3 runs (13 atoms, 3×3×3 k-mesh): from 4.1 min (bands at 16 k-points) to 44 min (with a search for the band edges over many further k-points) on 4 vCPUs (Intel Xeon), summing to 54 min.", "Together these used 7.7 vCPU-hours."]}}